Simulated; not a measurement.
{"formula": "Na4PbO4", "space_group": "P-1", "property": "phonon spectrum", "method": {"name": "harmonic phonons by finite displacements in r²SCAN", "program": "The DFT code for the forces and phonopy 4.13 for the interpolation, with our own scripts for the force constants and sums", "known_error": "In our tests of r²SCAN on insulators without moments, the highest optical frequency at Γ, without any longitudinal shift, was typically 1.3% from the measured one (91 crystals) and the entropy at 298 K 1.2% (62), with nine in ten within about 6 and 4%, but one soft polar mode was 30% too low."}, "notes": ["The force constants are from frozen waves at 8 distinct wavevectors, on a superlattice that is at least 11 Å across.", "The LO–TO splitting is from Born charges and ε∞ found by perturbation theory with r²SCAN.", "The optical frequencies at Γ are without the shift of the longitudinal modes.", "The sums over the modes are given whether or not the crystal survives to each temperature, and leave out anharmonicity and thermal expansion.", "An instability between the calculated wavevectors could be missed, as could a weak one to a uniform strain.", "The Debye temperature is that of a Debye spectrum with the same mean frequency, and can lie far from the usual one, which rests on the sound waves.", "The dispersion's lines are in the reciprocal axes of the conventional cell, and run from Γ up to the wave that doubles the primitive cell. A point with * is interpolated, which is least sure for the lowest branches, and can make a real mode imaginary. At ζ = 0 the longitudinal modes have their shift for that direction.", "Wavevectors q are in the reciprocal axes of the conventional cell.", "The vibrations are calculated without spin–orbit coupling, which can shift them with such heavy atoms.", "The remaining notes are on the crystal's structure and ground state.", "The gap in r²SCAN is typically 20 to 30% too narrow, by our tests."], "caution": "The crystal's structure or ground state is in some doubt; see the notes after the results.", "structure": {"cell": {"a": 5.931, "b": 5.936, "c": 8.965, "alpha": 70.93, "beta": 82.49, "gamma": 68.76}, "sites": [["Na", "2i", 0.2214, 0.1121, 0.2054], ["Na", "2i", 0.2357, 0.9808, 0.5677], ["Na", "2i", 0.2461, 0.564, 0.4086], ["Na", "2i", 0.2518, 0.7481, 0.9949], ["Pb", "2i", 0.225, 0.3389, 0.7709], ["O", "2i", 0.0107, 0.1155, 0.8041], ["O", "2i", 0.0147, 0.685, 0.6225], ["O", "2i", 0.3419, 0.348, 0.9734], ["O", "2i", 0.4915, 0.1996, 0.6146]], "relaxed_in": "r²SCAN", "starting_structure": "a calculated one from the Materials Project"}, "values": {"has_imaginary_modes": false, "highest_frequency_cm-1": 612, "optical_frequencies_at_gamma_cm-1": [64, 77, 85, 95, 130, 131, 133, 136, 150, 153, 154, 164, 166, 175, 177, 183, 189, 196, 199, 201, 207, 208, 218, 224, 228, 229, 232, 237, 246, 260, 260, 265, 266, 276, 283, 283, 287, 295, 297, 302, 312, 346, 364, 513, 518, 535, 547, 562, 580, 587, 593], "highest_longitudinal_frequency_at_gamma_cm-1": 612, "frequencies_at_zone_boundary_cm-1": {"q = (0, 0, 1/2)": [29, 40, 50, 52, 70, 74, 102, 116, 130, 137, 142, 150, 151, 153, 154, 163, 172, 178, 181, 188, 194, 196, 199, 210, 210, 215, 226, 233, 236, 237, 242, 250, 258, 258, 267, 274, 278, 284, 287, 290, 294, 299, 308, 315, 365, 381, 516, 518, 543, 551, 583, 588, 591, 603], "q = (1/2, 0, 0)": [50, 59, 64, 69, 84, 87, 110, 119, 127, 140, 140, 150, 156, 157, 161, 169, 177, 177, 182, 188, 193, 197, 199, 199, 210, 214, 223, 226, 230, 230, 241, 242, 244, 249, 256, 265, 282, 284, 288, 303, 310, 311, 321, 338, 347, 350, 535, 540, 546, 547, 570, 582, 590, 597], "q = (0, 1/2, 1/2)": [52, 60, 68, 72, 77, 88, 114, 116, 120, 142, 149, 151, 152, 154, 156, 162, 172, 177, 189, 190, 196, 199, 201, 206, 209, 213, 215, 224, 231, 235, 238, 242, 250, 256, 258, 262, 274, 293, 297, 300, 302, 305, 306, 340, 347, 368, 521, 530, 550, 556, 567, 590, 590, 594], "q = (0, 1/2, 0)": [60, 61, 67, 70, 79, 84, 110, 117, 124, 140, 140, 147, 154, 158, 170, 172, 173, 176, 184, 190, 195, 196, 199, 203, 208, 212, 219, 220, 225, 232, 243, 244, 245, 255, 256, 270, 278, 283, 293, 298, 303, 310, 331, 334, 341, 368, 519, 535, 540, 553, 578, 587, 590, 593], "q = (1/2, 1/2, 0)": [61, 61, 64, 68, 82, 86, 105, 105, 116, 124, 134, 136, 139, 146, 156, 161, 171, 176, 177, 181, 189, 190, 198, 205, 214, 217, 219, 229, 237, 237, 244, 250, 260, 263, 264, 271, 278, 283, 293, 302, 303, 312, 316, 324, 354, 367, 512, 520, 550, 558, 572, 576, 596, 596], "q = (1/2, 1/2, 1/2)": [61, 63, 63, 64, 83, 86, 105, 107, 118, 119, 138, 139, 147, 153, 156, 158, 164, 174, 177, 178, 186, 190, 203, 205, 211, 218, 222, 229, 236, 237, 245, 247, 254, 264, 265, 274, 279, 287, 292, 301, 306, 308, 312, 328, 354, 362, 512, 520, 556, 557, 570, 577, 596, 596], "q = (1/2, 0, 1/2)": [63, 65, 66, 69, 82, 83, 109, 118, 126, 127, 137, 146, 154, 155, 163, 167, 169, 174, 188, 189, 189, 201, 207, 207, 209, 212, 218, 225, 235, 237, 238, 239, 245, 252, 256, 269, 272, 291, 294, 301, 309, 310, 325, 329, 347, 351, 530, 539, 550, 552, 556, 588, 592, 594]}, "dispersion_cm-1": {"(ζ, 0, 0)": {"ζ = 0": [0, 0, 0, 64, 77, 85, 103, 130, 131, 133, 136, 150, 153, 155, 164, 167, 176, 177, 183, 189, 196, 199, 201, 208, 210, 220, 225, 228, 229, 236, 237, 248, 259, 260, 265, 270, 276, 283, 287, 295, 296, 299, 312, 345, 349, 364, 518, 535, 543, 547, 580, 587, 589, 596], "ζ = 1/4*": [29, 37, 61, 71, 75, 81, 116, 125, 130, 134, 141, 145, 153, 155, 157, 163, 173, 181, 185, 186, 192, 197, 201, 208, 212, 219, 224, 228, 230, 239, 240, 242, 243, 254, 264, 266, 279, 284, 289, 298, 301, 310, 313, 341, 348, 358, 527, 535, 544, 548, 576, 585, 589, 597], "ζ = 1/2": [50, 59, 64, 69, 84, 87, 110, 119, 127, 140, 140, 150, 156, 157, 161, 169, 177, 177, 182, 188, 193, 197, 199, 199, 210, 214, 223, 226, 230, 230, 241, 242, 244, 249, 256, 265, 282, 284, 288, 303, 310, 311, 321, 338, 347, 350, 535, 540, 546, 547, 570, 582, 590, 597]}, "(0, ζ, 0)": {"ζ = 0": [0, 0, 0, 64, 77, 85, 104, 130, 131, 133, 136, 150, 153, 154, 164, 166, 175, 177, 183, 189, 196, 199, 201, 208, 208, 221, 226, 228, 229, 237, 237, 251, 259, 260, 265, 268, 276, 283, 287, 295, 296, 299, 312, 339, 354, 364, 518, 519, 547, 561, 580, 587, 590, 593], "ζ = 1/4*": [36, 36, 63, 70, 75, 80, 119, 124, 124, 131, 140, 147, 152, 156, 159, 165, 173, 180, 187, 190, 191, 199, 203, 208, 215, 219, 221, 225, 227, 236, 238, 242, 248, 250, 264, 273, 276, 283, 291, 297, 304, 305, 317, 338, 347, 366, 519, 524, 546, 558, 579, 587, 590, 593], "ζ = 1/2": [60, 61, 67, 70, 79, 84, 110, 117, 124, 140, 140, 147, 154, 158, 170, 172, 173, 176, 184, 190, 195, 196, 199, 203, 208, 212, 219, 220, 225, 232, 243, 244, 245, 255, 256, 270, 278, 283, 293, 298, 303, 310, 331, 334, 341, 368, 519, 535, 540, 553, 578, 587, 590, 593]}, "(0, 0, ζ)": {"ζ = 0": [0, 0, 0, 64, 77, 85, 96, 130, 131, 133, 136, 150, 153, 154, 164, 166, 176, 177, 183, 189, 196, 199, 201, 208, 209, 219, 225, 228, 229, 237, 237, 247, 259, 260, 266, 275, 276, 283, 287, 290, 295, 297, 312, 318, 364, 382, 515, 518, 547, 548, 580, 587, 591, 604], "ζ = 1/4*": [18, 22, 41, 59, 67, 83, 99, 121, 131, 137, 141, 147, 150, 158, 160, 165, 171, 178, 181, 187, 193, 197, 199, 208, 214, 216, 229, 232, 232, 235, 240, 245, 259, 261, 266, 274, 278, 283, 287, 290, 295, 297, 312, 316, 364, 382, 515, 518, 545, 550, 582, 588, 591, 604], "ζ = 1/2": [29, 40, 50, 52, 70, 74, 102, 116, 130, 137, 142, 150, 151, 153, 154, 163, 172, 178, 181, 188, 194, 196, 199, 210, 210, 215, 226, 233, 236, 237, 242, 250, 258, 258, 267, 274, 278, 284, 287, 290, 294, 299, 308, 315, 365, 381, 516, 518, 543, 551, 583, 588, 591, 603]}}, "density_of_states": {"bin_width_cm-1": 40, "percent_of_modes": [1, 9, 5, 13, 14, 15, 12, 11, 4, 2, 0, 0, 1, 6, 7, 0]}, "mean_frequency_cm-1": 255, "mean_frequency_by_element_cm-1": {"Na": 200, "Pb": 121, "O": 344}, "debye_temperature_of_the_mean_frequency_K": 490, "widest_gap_cm-1": 128, "branch_groups": [{"branches": 6, "range_cm-1": [0, 88], "kinetic_energy_percent": {"Pb": 75, "Na": 12, "O": 12}}, {"branches": 40, "range_cm-1": [94, 384], "kinetic_energy_percent": {"Na": 58, "O": 39}}, {"branches": 8, "range_cm-1": [512, 612], "kinetic_energy_percent": {"O": 94}}], "zero_point_energy_meV_per_atom": 47.5, "vibrational_free_energy_meV_per_atom": {"50 K": 47, "100 K": 45, "200 K": 31, "298 K": 9, "600 K": -100, "1000 K": -302}, "vibrational_entropy_J_per_K_mol_atoms": {"50 K": 2.1, "100 K": 7.4, "200 K": 18.0, "298 K": 26.0, "600 K": 42.1, "1000 K": 54.5}, "isochoric_heat_capacity_J_per_K_mol_atoms": {"50 K": 4.3, "100 K": 11.4, "200 K": 18.7, "298 K": 21.5, "600 K": 24.0, "1000 K": 24.6}, "isochoric_specific_heat_at_298_K_J_per_g_K": 0.533, "mean_on_site_force_constant_N_per_m": {"Na": 60, "Pb": 377, "O": 136}, "rms_displacement_along_one_axis_at_298_K_Å": {"Na": 0.117, "Pb": 0.091, "O": 0.113}, "rms_displacement_along_one_axis_at_0_K_Å": {"Na": 0.065, "Pb": 0.033, "O": 0.065}, "rms_displacement_by_axis_at_298_K_Å": {"Na": {"a": 0.118, "b": 0.119, "c": 0.118}, "Pb": {"a": 0.089, "b": 0.089, "c": 0.092}, "O": {"a": 0.115, "b": 0.114, "c": 0.11}}}, "ground_state": {"method": "r²SCAN", "program": "dft", "energy_above_hull_meV_per_atom": 22, "magnetic_order": "none"}, "notes_on_the_results": {"notes": ["The zone's boundary is listed only where a wave doubles the cell. The softest mode there has 66% of its kinetic energy on Pb, 22% on Na and 12% on O.", "The remaining notes are on the crystal's structure and ground state.", "Learned potentials relaxed some other structures of this formula and put them higher, and DFT didn't calculate them, so one may still be lower."]}, "run_times": {"this_property": ["r²SCAN single point, 244 runs: from 10 s (18 atoms, 144 k-points) to 2.0 min (36 atoms, 72 k-points) on 16 vCPUs, summing to 3.2 h.", "r²SCAN DFPT permittivity and Born charges with their ground state (18 atoms, 60 k-points, further k-points of its own for the field's response): 5.8 min on 4 vCPUs (Intel Xeon Platinum 8488C).", "phonopy, phonon spectrum and thermal properties from given force constants (18 atoms): 7 s on 4 vCPUs (AMD EPYC).", "phonopy, phonon density of states from given force constants (18 atoms): 4 s on 4 vCPUs (AMD EPYC).", "phonopy, phonon dispersion from given force constants (18 atoms): 1 s on 4 vCPUs (AMD EPYC).", "Together these used 51 vCPU-hours."]}}